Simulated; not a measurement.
{"formula": "PuRhGa", "space_group": "P-62m", "property": "electric field gradients and quadrupole couplings", "method": {"name": "r²SCAN", "program": "dft", "known_error": "In our tests on 74 crystals, none a known magnet or with a U, 83 quadrupole couplings lay typically 10% from the measured ones, but small ones can be far off, and in four salts with nearly degenerate d orbitals Fe's Mössbauer splittings were mostly 1.6 to 3 times too large."}, "notes": ["The gradients are for atoms at rest. Vzz is the tensor's principal value of largest size. A coupling is the size of eQVzz/h, for the isotope's tabulated quadrupole moment Q (Stone, IAEA, INDC(NDS)-0833, 2021). A site's number counts its element's sites in the structure's order.", "Spin–orbit coupling is left out, which can move the gradients at and beside Pu. In our tests it moved some heavy elements' by next to nothing, and Bi's in Bi₂Se₃ by over half.", "The remaining notes are on the crystal's structure and ground state.", "A partly filled 5f shell has several states in r²SCAN, and a calculation can end in one that is up to 0.1 eV per atom above the lowest, with another gap and another ranking of the magnetic orders. In our tests, r²SCAN's volumes for metals with moments on plutonium ran from 6% too small to 10% too large.", "The ground state's moments on plutonium are the spins alone, without the orbital moments that spin–orbit coupling brings. The real moments on plutonium, and their order, may be quite different, and in many such metals they vanish.", "DFT can miss strong correlation in the 5f bands of plutonium, so the real states at the Fermi level may be quite different.", "r²SCAN can give a metal moments that are too large, or that the real one lacks, and can choose the wrong order."], "caution": "Some of these results are doubtful; see the notes after them.", "values": {"sites": {"Pu": {"Vzz_1e21_V_per_m2": null}, "Rh1": {"Vzz_1e21_V_per_m2": 2.95, "asymmetry": 0.47}, "Rh2": {"Vzz_1e21_V_per_m2": 12.9, "asymmetry": 0.22}, "Ga": {"Vzz_1e21_V_per_m2": 2.34, "asymmetry": 0.97, "isotope": "69Ga", "quadrupole_coupling_size_MHz": 9.68, "highest_NQR_line_MHz": 5.55}}}, "structure": {"cell": {"a": 7.072, "c": 3.955}, "sites": [["Pu", "3f", 0.4223, 0, 0], ["Rh", "1a", 0, 0, 0], ["Rh", "2d", "1/3", "2/3", 0.5], ["Ga", "3g", 0.759, 0, 0.5]], "relaxed_in": "r²SCAN", "starting_structure": "a calculated one from the Materials Project"}, "ground_state": {"method": "r²SCAN", "program": "dft", "energy_above_hull_meV_per_atom": 0, "magnetic_order": "antiferromagnetic"}, "notes_on_the_results": {"notes": ["In 10²¹ V/m², Vzz comes out as +17.2 (asymmetry 0.61) at Pu. That isn't given as a value, since the f shell may be partly filled, and this calculation can't be relied on for which of its orbitals are filled.", "By Löwdin's projections, Ga's p orbital along the axis of Vzz holds 0.64 electrons, and the two across it 0.68 each on average. These counts move charge from anions to cations, so they compare only between sites with like neighbours, and to about 0.03 electron. In our tests an imbalance of under 0.2 electron followed the gradient poorly.", "At Rh1 and Rh2, a coarser mesh of k-points may change the gradient by up to a quarter, or by 0.04 × 10²¹ V/m² where it is small.", "The gradients are those of the magnetic state, whose order, uneven filling of the orbitals or slight distortion can give a site a gradient or an asymmetry that the structure's symmetry forbids. Where it makes a site's atoms differ, the largest is given. Vzz runs from −1.93 to +2.34 at Ga and from +15.9 to +17.2 at Pu. An NQR line leaves out the hyperfine field of that order, which would split it.", "Where the asymmetry is near 1, Vzz's sign and axis say little.", "The remaining notes are on the crystal's structure and ground state.", "In its magnetic order, a distortion shifts atoms by up to 0.06 Å, which is averaged out in the structure that is given."]}, "run_times": {"this_property": ["r²SCAN single point with electric field gradients, 2 runs (18 atoms, spin-polarised): 5.1 min (256 k-points) and 9.8 min (576 k-points) on 16 vCPUs (AMD EPYC).", "r²SCAN single point (18 atoms, 384 k-points, spin-polarised): 7.9 min on 16 vCPUs (AMD EPYC).", "Together these used 6.1 vCPU-hours."]}}